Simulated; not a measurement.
{"formula": "CaYSc", "space_group": "C2/m", "property": "altermagnetism and spin splitting", "method": {"name": "r²SCAN", "program": "dft", "known_error": "Its classing of a given order agreed with a second analysis for all 137 antiferromagnets in our tests, so it is as sure as the calculated order and structure."}, "notes": ["In the calculated order, spins are opposed in all of the Sc–Sc pairs at 3.11 Å and in none at 3.69 Å. The real crystal's pattern can be another."], "caution": "The crystal's structure or ground state is in some doubt; see the notes after the results.", "structure": {"cell": {"a": 12.275, "b": 3.688, "c": 9.356, "beta": 111.02}, "sites": [["Ca", "4i", 0.1565, 0, 0.0819], ["Y", "4i", 0.4999, 0, 0.3118], ["Sc", "4i", 0.1967, 0, 0.5922]], "relaxed_in": "r²SCAN", "starting_structure": "a calculated one from the Alexandria database"}, "values": {"is_altermagnet": false, "largest_spin_moment_within_a_sphere_μB": 0.22}, "ground_state": {"method": "r²SCAN", "program": "dft", "energy_above_hull_meV_per_atom": 98, "magnetic_order": "antiferromagnetic"}, "notes_on_the_results": {"notes": ["It isn't an altermagnet, since a translation takes one spin's atoms to the other's, which makes the two spins' bands the same at every k-point. None of the orders that were searched is one.", "The remaining notes are on the crystal's structure and ground state.", "Only some starts reach its moments, and DFT often gives such a metal moments that the real one lacks, so this one's may not be real."]}}